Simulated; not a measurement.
{"formula": "RuAl2", "space_group": "Fddd", "property": "spin–orbit splittings at the band edges", "method": {"name": "r²SCAN with spin–orbit coupling", "program": "dft", "known_error": "In our tests on 11 semiconductors with no atom heavier than tellurium, r²SCAN's split-off energies were typically 5% under the measured ones (in Carrier and Wei, arXiv:cond-mat/0403409), while its gaps are usually too narrow, and its spin splittings have had only one test against measurement (Sakano et al., arXiv:1205.3005)."}, "notes": ["The bands, and so the gap, were made self-consistent with spin–orbit coupling, with no atom moved.", "The crystal has an inversion, which with time reversal keeps every level twofold, so no band's spins are split.", "Coordinates of k are in the reciprocal axes of the conventional cell.", "The remaining notes are on the crystal's structure and ground state.", "In an intermetallic compound, boride, carbide or silicide of a transition metal, the gap in r²SCAN can be too wide as well as too narrow."], "values": {"r²SCAN_gap_without_the_coupling_eV": 0.17, "r²SCAN_gap_with_the_coupling_eV": 0.16, "valence_top_at": "Γ", "conduction_bottom_at": "near k = (0.65, 0, 0)", "valence_spin_splitting_meV": 0, "valence_spin_splitting_coefficient_α_eV_Å": 0, "conduction_spin_splitting_meV": 0, "conduction_spin_splitting_coefficient_α_eV_Å": 0}, "measured": ["Measured: band gap 0.3 eV (polycrystal, 95% dense, Arrhenius fit of resistivity above 500 K)."], "structure": {"origin_choice": 2, "cell": {"a": 4.706, "b": 7.979, "c": 8.783}, "sites": [["Ru", "8a", 0.125, 0.125, 0.125], ["Al", "16f", 0.125, 0.454, 0.125]], "relaxed_in": "r²SCAN", "starting_structure": "a calculated one from the Materials Project"}, "ground_state": {"method": "r²SCAN", "program": "dft", "energy_above_hull_meV_per_atom": 0, "magnetic_order": "none"}, "notes_on_the_results": {"notes": ["Without the coupling, neither edge is a threefold level that lies clear of the other bands, so no split-off energy is given."]}, "run_times": {"this_property": ["r²SCAN+SOC single point with band energies (6 atoms, 180 k-points, with a search for the band edges): 20 s on 16 vCPUs (AMD EPYC)."]}}